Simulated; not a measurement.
{"series": "The resistance of the Σ57 (445)[1-10] symmetric tilt boundary in cubic conductors", "what_changes": "the conductor, and with it any crystal structure and the boundary's lowest form, such as which element lies on its plane", "about": "These values are gathered from the members' own records, and the series may have further members that aren't given here. A pair of members is compared in the methods that have both. The methods disagree on it if two put it in opposite orders, each by more than any stated margin, and it's otherwise too close to tell if one is within that margin. Signs are counted likewise. A percentage is null where the mean size is within the margin. Agreement between methods doesn't show that they're right.", "quantities": [{"quantity": "the specific resistance at 300 K, in fΩ m²", "methods_and_checks": [{"for": ["Cu (fcc)", "Al (fcc)", "Mo (bcc)", "Rh (fcc)"], "about": "Landauer transmission from plane-wave DFT, in r²SCAN, PBEsol and LAK (the meta-GGA of Lebeda, Aschebrock and Kümmel), across one flat, ordered boundary that r²SCAN relaxed from potentials' proposals. The resistance leaves out the perfect crystals' ballistic one. This method missed its lab check. As a share of what measured polycrystals show for each boundary crossed, which is itself uncertain by up to twofold, the median resistance of clean coincidence boundaries was about 90% in Al, 20% in Cu and 20% in Ni. Against less certain measurements it was about 50% in Au and 80% in Mo. Aluminium's coherent twin resisted 9 times as much as in its one measurement, in each of two programs. Earlier studies by this method missed too, as real boundaries in bulk metals resisted more than the calculated ones."}, {"for": ["CoAl (CsCl type)"], "about": "The resistance leaves out the perfect crystals' ballistic one. We found no usable measurement of the resistance of a boundary or fault in such a compound. On elemental metals' clean boundaries this method missed its lab check, as in earlier studies, since real polycrystals resisted up to several times as much."}, {"for": ["Ir (fcc)", "W (bcc)"], "about": "Landauer transmission from plane-wave DFT, in r²SCAN, PBEsol, LAK (the meta-GGA of Lebeda, Aschebrock and Kümmel) and PBEsol+SOC (with spin–orbit coupling), across one flat, ordered boundary that r²SCAN relaxed from potentials' proposals. The resistance leaves out the perfect crystals' ballistic one. This method missed its lab check. As a share of what measured polycrystals show for each boundary crossed, which is itself uncertain by up to twofold, the median resistance of clean coincidence boundaries was about 90% in Al, 20% in Cu and 20% in Ni. Against less certain measurements it was about 50% in Au and 80% in Mo. Aluminium's coherent twin resisted 9 times as much as in its one measurement, in each of two programs. Earlier studies by this method missed too, as real boundaries in bulk metals resisted more than the calculated ones."}, {"for": ["IrAl (CsCl type)"], "about": "Landauer transmission from plane-wave DFT, in r²SCAN, PBEsol, LAK (the meta-GGA of Lebeda, Aschebrock and Kümmel) and PBEsol+SOC (with spin–orbit coupling), across one flat, ordered boundary that r²SCAN relaxed from potentials' proposals. The resistance leaves out the perfect crystals' ballistic one. We found no usable measurement of the resistance of a boundary or fault in such a compound. On elemental metals' clean boundaries this method missed its lab check, as in earlier studies, since real polycrystals resisted up to several times as much."}, {"for": ["NiAl (CsCl type)", "RhAl (CsCl type)", "RuAl (CsCl type)"], "about": "Landauer transmission from plane-wave DFT, in r²SCAN, PBEsol and LAK (the meta-GGA of Lebeda, Aschebrock and Kümmel), across one flat, ordered boundary that r²SCAN relaxed from potentials' proposals. The resistance leaves out the perfect crystals' ballistic one. We found no usable measurement of the resistance of a boundary or fault in such a compound. On elemental metals' clean boundaries this method missed its lab check, as in earlier studies, since real polycrystals resisted up to several times as much."}], "members": [{"member": "Cu (fcc)", "note": "Few or none of the search's random starts led straight to this form, so a lower one may well exist.", "r²SCAN": 0.103, "PBEsol": 0.104, "LAK": 0.106}, {"member": "Al (fcc)", "r²SCAN": 0.292, "PBEsol": 0.263, "LAK": 0.297}, {"member": "CoAl (CsCl type)"}, {"member": "Ir (fcc)", "r²SCAN": 0.397, "PBEsol": 0.388, "LAK": 0.415, "PBEsol+SOC": 0.435}, {"member": "IrAl (CsCl type)", "note": "In r²SCAN, PBEsol, LAK and PBEsol+SOC: a crystal's potential in the slab strays from its bulk's by over 0.15 eV somewhere, so the slab may be too short. In the transmission's longer slab r²SCAN leaves a force of 0.22 eV/Å on a relaxed atom.", "r²SCAN": 8.09, "PBEsol": 7.15, "LAK": 9.62, "PBEsol+SOC": 8.95}, {"member": "Mo (bcc)", "note": "In the transmission's longer slab r²SCAN leaves a force of 0.15 eV/Å on a relaxed atom.", "r²SCAN": 0.732, "PBEsol": 0.696, "LAK": 0.782}, {"member": "NiAl (CsCl type)", "r²SCAN": 0.657, "PBEsol": 0.634, "LAK": 0.689}, {"member": "Rh (fcc)", "r²SCAN": 0.235, "PBEsol": 0.242, "LAK": 0.226}, {"member": "RhAl (CsCl type)", "note": "Few or none of the search's random starts led straight to this form, so a lower one may well exist. In r²SCAN and LAK: a crystal's potential in the slab strays from its bulk's by over 0.15 eV somewhere, so the slab may be too short. In the transmission's longer slab r²SCAN leaves a force of 0.12 eV/Å on a relaxed atom.", "r²SCAN": 2.94, "PBEsol": 2.79, "LAK": 3.22}, {"member": "RuAl (CsCl type)", "r²SCAN": 1.39, "PBEsol": 1.32, "LAK": 1.48}, {"member": "W (bcc)", "note": "In the transmission's longer slab r²SCAN leaves a force of 0.15 eV/Å on a relaxed atom.", "r²SCAN": 1.4, "PBEsol": 1.23, "LAK": 1.83, "PBEsol+SOC": 1.43}]}]}